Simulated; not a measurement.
{"formula": "YIr2Al2", "space_group": "P4/nmm", "property": "optical response and colour of a metal", "method": {"name": "r²SCAN", "program": "dft", "known_error": "In our tests on 21 metals, its reflectance near 633 nm missed the measured one by 4 percentage points in the median, but by 19 to 28 in copper, TiN and AuAl₂, and in an earlier test by 38 in VN."}, "notes": ["The spectrum is that of independent particles, without local fields or spin–orbit coupling. The free electrons' damping isn't calculated, but taken as 0.1 eV. The transitions between bands are smeared by 0.1 eV, and their lifetimes, which would smooth peaks and dips, are left out.", "A reflectance is a flat surface's at normal incidence, and the colour is that of its mirror reflection in daylight. They and ε are means over polarisations. The film is free-standing and has that mean ε, and the sunlight is AM1.5G. The sphere is far smaller than the wavelength, and a value for a range is a mean over photon energy. The dip is the lowest clear local minimum from 390 to 750 nm, and its place is only rough.", "The lowest plasmon is taken as the first energy at which ε₁ rises through zero with an ε₂ under 2, or under 5 if that zero is sharp. The strongest peak of energy loss can lie far higher. Over 8 eV ε₁ often grazes zero, so the plasmon can be many eV wide, and another zero could have counted. Its energy hasn't been tested against measurement."], "structure": {"origin_choice": 2, "cell": {"a": 4.219, "c": 10.022}, "sites": [["Y", "2c", 0.25, 0.25, 0.2354], ["Ir", "2a", 0.75, 0.25, 0], ["Ir", "2c", 0.25, 0.25, 0.6331], ["Al", "2b", 0.75, 0.25, 0.5], ["Al", "2c", 0.25, 0.25, 0.8771]], "relaxed_in": "r²SCAN", "starting_structure": "a calculated one from the Alexandria database"}, "values": {"unscreened_plasma_energy_of_free_electrons_eV": 4.18, "least_unscreened_plasma_energy_over_polarisations_eV": 3.68, "polarisation_of_plasmon_and_onset": "across c", "lowest_plasmon_eV": 18.13, "interband_onset_eV": null, "reflectance_percent": {"450 nm": 58, "550 nm": 51, "633 nm": 55, "650 nm": 55}, "permittivity_at_633_nm": {"ε1": 1.9, "ε2": 24}, "dip_in_reflectance": {"wavelength_nm": 540, "reflectance_percent": 51}, "interband_ε2": {"0.5 eV": 49, "0.75 eV": 38, "1 eV": 21, "1.25 eV": 16, "1.5 eV": 22, "2 eV": 23, "3 eV": 15, "5 eV": 5.9}, "colour_CIELAB": {"L*": 78, "a*": 4, "b*": -4, "C*": 6}, "sunlight_absorbed_by_an_opaque_piece_percent": 43, "daylight_through_a_10_nm_film_percent": 22, "width_of_hyperbolic_range_eV": 0.0, "absorption_of_a_small_sphere_in_water_um2_per_um3": {"400 to 700 nm": 13, "700 to 1350 nm": 5.7}, "mean_interband_ε2_from_800_to_2500_nm": 28}, "ground_state": {"method": "r²SCAN", "program": "dft", "energy_above_hull_meV_per_atom": 35, "magnetic_order": "none"}, "notes_on_the_results": {"notes": ["The free electrons' plasma energy is 4.18 eV (4.4 across c and 3.7 along c). The plasmon is given for light polarised across c, where the crystal conducts best. That polarisation's ε₁ first rises through zero at 1.08 eV, but with an ε₂ of 14 that is too damped to count as a plasmon. The lowest zero that is sharp, or has little loss, is the plasmon at 18.13 eV.", "Up to 8 eV, the mean ε₂ of the transitions between bands has local peaks of 25 at 1.7 eV and 8.0 at 5.8 eV. For light polarised across c, the ε₂ of the transitions between bands is already over 1 at 0.3 eV, the lowest energy that is looked at, so no onset is given. A clear window, in which it stays under 1 just above the plasmon, is looked for only where the plasmon lies under 5 eV.", "At 633 nm, by axis, ε is 3.9 + 26i across c and −1.9 + 18i along c.", "Between 0.5 and 5 eV, a small sphere of it in water absorbs with its most prominent peak at 4.80 eV, where its cross-section for each volume is 65 μm² per μm³ and ε is −0.70 + 5.9i for the polarisation that absorbs most. The sphere's plasmon needs ε₁ near −3.5 and a small ε₂.", "From 4.36 eV to 4.90 eV, ε₁ is negative for one polarisation and positive for another, and that is the widest of several such stretches. But to count as hyperbolic it has to be larger in size than ε₂ in both, and no such range is 0.05 eV wide. Within that stretch it comes nearest at 4.84 eV, where ε is 0.56 + 5.6i across c and −0.55 + 5.6i along c."]}, "run_times": {"this_property": ["r²SCAN single point with independent-particle optics (10 atoms, 300 k-points, 75-point k-mesh for the optics, 139 bands, k·p interpolation between the k-points): 1.9 min on 4 vCPUs (Intel Xeon)."]}}